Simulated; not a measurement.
{"property": "how strain changes a hop's barrier", "host": "zinc-blende BN", "formula": "BN", "defect": "Y on a site of B paired with a vacancy of B", "symbol": "Y_B–v_B", "method": "Plane-wave PAW DFT, in a supercell of 256 sites with one k-point away from Γ, Gaussian smearing of 0.01 eV and no symmetry, at 0 K and without vibrations, dispersion or spin–orbit coupling. The starts are the lowest form and the highest saddle of the lowest path for long-range travel that a search with elastic bands had found in r²SCAN, without strain and with an older build. That path keeps the vacancy within 3.7 Å of the guest. r²SCAN relaxed the atoms to 0.005 eV/Å without strain, and to 0.01 at each strain of the series. The saddle, to twice those forces, came from a minimum-mode search that tested its curvature and order once but not its ends, and was mostly followed by relaxations across that mode and our own Newton steps along it. HSE06 and PBEsol each moved the atoms again, without strain. Each method has its own lattice and elastic constants, and its cutoff's middle is 570 eV in r²SCAN, 510 eV in HSE06 and 510 eV in PBEsol. Each relaxed cell was searched for lower electronic states. A strained one starts from the unstrained structure and magnetic order, so another form may come lower under strain. Dipoles come from the stress less the perfect supercell's, averaged over the defect's own symmetry. Charged formation energies have Kumagai and Oba's correction, with r²SCAN's static permittivity and its slope in the strain. Their dipoles take the band edge's own slope, in place of the program's estimated offset. A barrier is a plain difference of energies.", "known_error": "This kind missed its check against measurements. The main methods missed five measured migration volumes, all small, by 93% of their mean size on average. Only one was in a host with a gap, germanium, where r²SCAN has the right sign but over twice the size. No saddle's anisotropy was checked. A migration volume can depend on the supercell's size, mostly in oxides and Ge. In r²SCAN a larger supercell changed 13 of 77 migration volumes by over 10% and 0.5 Å³, with a median of 19% among those. Ten of them were among the 32 in oxides, and two among the five in Ge.", "definitions": "Strain and stress are positive in tension. The conventional cell's a lies along x and its b in the plane of x and y, and tensors are listed as xx, yy, zz, yz, xz and xy. The elastic dipole is minus the formation energy's slope in the strain, with the atoms' chemical potentials fixed. The relaxation volume is that energy's slope in the pressure, where 1 Å³ is 6.24 meV/GPa. It's the crystal's change of volume at a fixed number of sites. An atom's listed neighbours are only its nearest, and may leave out bonds that are over about a tenth longer. So these volumes and the series leave out the new site that a vacancy's atom may take elsewhere, which its formation volume and enthalpy would include. A charged defect's values depend on where its electrons go, and have the Fermi level tied to the valence band's top unless they name the conduction band. Where a strain splits either edge, dipoles and slopes take its mean. The barrier is the saddle's energy over the lowest form's, which needn't lie beside it, and leaves out the defect's formation. The migration dipole is the saddle's less the mean over the lowest form's orientations, and a positive migration volume means that pressure raises the barrier. Under biaxial strain the crystal is a film on the named plane with a free face, and under uniaxial stress a bar along the named direction with free sides, both by linear elasticity. Slopes are for the printed orientation under each equivalent plane or direction. The series takes at each sign the one that lowers the energy most, as if the defect could turn, and does so for the form and the saddle separately, so it gives the easiest copy of this hop, which needn't be enough for long-range travel. The barrier's slopes hold only while a strain splits the lowest form's orientations by less than kT.", "notes": ["This charge needn't be the stable one at a given Fermi level."], "host_crystal": {"space_group": "F-43m", "a_b_c_Å": {"r²SCAN": [3.61, 3.61, 3.61], "HSE06": [3.596, 3.596, 3.596], "PBEsol": [3.606, 3.606, 3.606]}, "volume_per_atom_Å3": {"r²SCAN": 5.88, "HSE06": 5.81, "PBEsol": 5.86}, "bulk_modulus_GPa": {"r²SCAN": 390, "HSE06": 404, "PBEsol": 386}, "elastic_constants_in_r²SCAN_GPa": {"C11": 823, "C12": 174, "C44": 467}, "band_gap_eV": {"r²SCAN": 5.0, "HSE06": 5.8, "PBEsol": 4.29}, "gap_under_pressure_meV_per_GPa": {"r²SCAN": 3.3, "HSE06": 3.3, "PBEsol": 2.7}}, "lowest_form": {"charge": -3, "net_spin_μB": 0, "structure_in_r²SCAN": {"point_group_within_0.04_Å": "mm2", "in_words": "One Y lies between the sites, with 1 N at 1.84 Å, 4 N at 2.15 Å, 2 B at 2.29 Å, 2 B at 2.57 Å and 1 N at 2.60 Å. One N lies between the sites, with 2 B at 1.35 Å and 1 Y at 1.84 Å. A site of B, which in the perfect crystal has 4 neighbours at a mean 1.56 Å, is empty, with 1 N at 1.65 Å and 2 N at 1.83 Å from its middle. A second has the same distances. A site of N, which in the perfect crystal has 4 neighbours at a mean 1.56 Å, is empty, with 2 B at 1.74 Å from its middle.", "nearest_atoms_Å": ["N 0.00 0.00 -1.20", "Y 0.00 0.00 0.64", "B 0.92 -0.92 -1.57", "B -0.92 0.92 -1.57", "N 1.83 1.83 -0.50", "N -1.83 -1.83 -0.50", "N 1.94 -0.15 1.56", "N -0.15 1.94 1.56", "N 0.15 -1.94 1.56", "N -1.94 0.15 1.56", "B 1.02 -1.02 2.42", "B -1.02 1.02 2.42", "N 0.00 0.00 3.25"]}, "Bader_charges_and_volumes_in_r²SCAN": "Y +1.94 e and 9.9 Å³; N -2.17 e and 9.3 Å³; the perfect host's B +2.26 e and 1.5 Å³; the perfect host's N -2.26 e and 10.3 Å³", "elastic_dipole_eV": {"r²SCAN": [41.1, 41.1, 69.4, 0.0, 0.0, -16.4], "HSE06": [41.5, 41.5, 69.6, 0.0, 0.0, -16.4], "PBEsol": [38.4, 38.4, 64.9, 0.0, 0.0, -15.5]}, "relaxation_volume_Å3": {"r²SCAN": 20.7, "HSE06": 20.2, "PBEsol": 19.6}, "relaxation_volume_with_the_Fermi_level_at_the_conduction_band_Å3": {"r²SCAN": 19.1, "HSE06": 18.6, "PBEsol": 18.3}}, "saddle": {"charge": -3, "net_spin_μB": 0, "structure_in_r²SCAN": {"point_group_within_0.04_Å": "1", "in_words": "One Y has 3 N at 1.90 to 1.99 Å, 4 N at 2.30 to 2.59 Å, 2 B at 2.32 Å and 5 B at 2.57 to 2.73 Å, and lies 0.67 Å from a site of B, which in the perfect crystal has 4 neighbours at a mean 1.56 Å. One B lies between the sites, with 1 N at 1.42 Å and 1 N at 1.67 Å. A site of B, which in the perfect crystal has 4 neighbours at a mean 1.56 Å, is empty, with 4 N at 1.64 to 1.71 Å from its middle. A site of B, which in the perfect crystal has 4 neighbours at a mean 1.56 Å, is empty, with 4 N at 1.63 to 1.74 Å from its middle. The host's other largest moves are N by 0.59 Å, N by 0.46 Å and N by 0.42 Å.", "nearest_atoms_Å": ["Y -1.75 -0.39 0.27", "B 0.66 0.29 -0.34", "N 0.52 0.04 1.05", "N 2.30 0.16 -0.95", "N 0.68 1.84 -0.94", "N 0.45 -1.77 -0.96", "N -0.97 0.18 -1.37", "N 2.42 -1.83 1.03", "N -1.40 1.91 1.05", "N -3.37 0.29 1.18", "N -1.03 -2.02 1.15", "B -0.30 -0.91 -1.97", "N -3.11 -1.80 -0.94", "B -0.20 -0.96 1.90", "B -2.29 1.10 1.97", "B -0.29 -2.69 0.03", "B -2.05 0.98 -1.90", "N -1.30 0.05 2.78", "B -4.04 1.01 0.09"]}, "Bader_charges_and_volumes_in_r²SCAN": "Y +1.90 e and 9.8 Å³; B +2.11 e and 2.1 Å³", "elastic_dipole_eV": {"r²SCAN": [44.6, 44.7, 69.2, -5.0, -15.2, -13.2], "HSE06": [44.3, 44.7, 69.6, -5.6, -15.6, -13.0], "PBEsol": [41.4, 41.4, 64.9, -5.8, -15.2, -12.5]}, "relaxation_volume_Å3": {"r²SCAN": 21.7, "HSE06": 21.0, "PBEsol": 20.4}, "relaxation_volume_with_the_Fermi_level_at_the_conduction_band_Å3": {"r²SCAN": 20.1, "HSE06": 19.4, "PBEsol": 19.1}}, "hop": {"largest_moves_between_its_ends": "B by (-1.7, 1.8, -0.1) Å and Y by (-0.8, -0.9, -0.2) Å", "barrier_eV": {"r²SCAN": 4.8, "HSE06": 4.86, "PBEsol": 4.51}, "migration_dipole_eV": {"r²SCAN": [-5.8, -5.8, 18.7, -5.0, -15.2, -13.2], "HSE06": [-6.5, -6.1, 18.8, -5.6, -15.6, -13.0], "PBEsol": [-5.7, -5.7, 17.8, -5.8, -15.2, -12.5]}, "migration_volume_Å3": {"r²SCAN": 1.0, "HSE06": 0.8, "PBEsol": 0.9}, "slopes_of_the_barrier": {"meV_per_%_of_biaxial_strain": {"(0 0 1)": {"r²SCAN": 195, "HSE06": 209, "PBEsol": 196}, "(0 1 0)": {"r²SCAN": -153, "HSE06": -150, "PBEsol": -147}, "(1 0 0)": {"r²SCAN": -155, "HSE06": -156, "PBEsol": -147}}, "meV_per_%_of_strain_under_uniaxial_stress": {"[1 1 0]": {"r²SCAN": 230, "HSE06": 234, "PBEsol": 223}, "[1 -1 0]": {"r²SCAN": -33, "HSE06": -23, "PBEsol": -24}, "[1 0 -1]": {"r²SCAN": -228, "HSE06": -230, "PBEsol": -224}, "[0 1 1]": {"r²SCAN": -28, "HSE06": -23, "PBEsol": -17}, "[0 1 -1]": {"r²SCAN": -128, "HSE06": -135, "PBEsol": -131}, "[1 0 1]": {"r²SCAN": 73, "HSE06": 79, "PBEsol": 76}}}, "classical_rates_with_an_assumed_prefactor_of_1e13_per_s": {"at_400_°C": {"log10_of_hops_per_s": {"r²SCAN": -22.9, "HSE06": -23.4, "PBEsol": -20.8}, "factor_at_1_GPa_of_pressure": {"r²SCAN": 0.9, "HSE06": 0.92, "PBEsol": 0.91}, "range_of_the_methods_in_decades": 2.6}}}, "agreement_of_the_methods": "Each of the defect's volumes and slopes has 3 methods. Of the 14 that aren't close to zero, they agree on every sign, and their range is a median 6% of the largest size.", "series_in_r²SCAN": {"hydrostatic_pressure": {"volume_change_%": [-1.5, 0.0, 1.5], "pressure_GPa": [6.04, 0.0, -5.69], "lowest_form": {"mean_distance_from_Y_to_its_1_nearest_N_Å": [1.836, 1.843, 1.852], "mean_distance_from_an_empty_site_of_B_to_its_neighbours_less_any_that_has_left_its_site_Å": [1.753, 1.767, 1.782]}, "saddle": {"mean_distance_from_Y_to_its_3_nearest_N_Å": [1.95, 1.958, 1.966], "mean_distance_from_an_empty_site_of_B_to_its_neighbours_less_any_that_has_left_its_site_Å": [1.667, 1.68, 1.694]}, "barrier_eV": [4.832, 4.797, 4.76]}, "biaxial_strain_on_(0 0 1)_unless_another_is_named": {"strain_%": [-2.0, -1.0, 0.0, 1.0, 2.0], "stress_GPa": [-19.91, -9.59, 0.0, 8.9, 17.17], "volume_change_per_unit_strain": 1.58, "lowest_form": {"plane": ["(0 0 1)", "(0 0 1)", null, "(0 1 0)", "(0 1 0)"], "mean_distance_from_Y_to_its_1_nearest_N_Å": [1.828, 1.836, 1.843, 1.852, 1.861], "mean_distance_from_an_empty_site_of_B_to_its_neighbours_less_any_that_has_left_its_site_Å": [1.737, 1.752, 1.767, 1.782, 1.797]}, "saddle": {"plane": ["(0 0 1)", "(0 0 1)", null, "(1 0 0)", "(1 0 0)"], "mean_distance_from_Y_to_its_3_nearest_N_Å": [1.942, 1.95, 1.958, 1.967, 1.977], "mean_distance_from_an_empty_site_of_B_to_its_neighbours_less_any_that_has_left_its_site_Å": [1.655, 1.667, 1.68, 1.695, 1.71]}, "barrier_eV": [4.957, 4.873, 4.797, 4.763, 4.705]}, "uniaxial_stress_along_[1 1 0]_unless_another_is_named": {"strain_%": [-1.0, 0.0, 1.0], "stress_GPa": [-9.6, 0.0, 8.99], "volume_change_per_unit_strain": 0.79, "lowest_form": {"direction": ["[1 1 0]", null, "[1 0 -1]"], "mean_distance_from_Y_to_its_1_nearest_N_Å": [1.842, 1.843, 1.85], "mean_distance_from_an_empty_site_of_B_to_its_neighbours_less_any_that_has_left_its_site_Å": [1.763, 1.767, 1.776]}, "saddle": {"direction": ["[1 1 0]", null, "[1 0 -1]"], "mean_distance_from_Y_to_its_3_nearest_N_Å": [1.956, 1.958, 1.966], "mean_distance_from_an_empty_site_of_B_to_its_neighbours_less_any_that_has_left_its_site_Å": [1.674, 1.68, 1.688]}, "barrier_eV": [4.866, 4.797, 4.653]}}, "run_times": ["r²SCAN relaxation and search for lower states of the perfect supercell, in the DFT code (256 atoms): 100 s on 8 vCPUs (AMD EPYC).", "r²SCAN relaxation and search for lower states, in the DFT code (255 atoms): 232 s on 8 vCPUs (AMD EPYC 9755).", "r²SCAN relaxations and searches for lower states under strain of the perfect supercell, in the DFT code, 6 runs (256 atoms): 153 to 431 s each on 8 vCPUs (AMD EPYC).", "r²SCAN relaxations and searches for lower states under strain, in the DFT code (255 atoms): 1,474 s on 8 vCPUs (AMD EPYC 9755).", "r²SCAN saddle search and search for lower states, in the DFT code (255 atoms): 914 s on 8 vCPUs (AMD EPYC 9755).", "r²SCAN saddle searches and searches for lower states under strain, in the DFT code (255 atoms): 2,038 s on 8 vCPUs (AMD EPYC 9755).", "HSE06 relaxation and search for lower states of the perfect supercell, in the DFT code (256 atoms): 29 s on one H200.", "HSE06 relaxation and search for lower states, in the DFT code (255 atoms): 31 s on one H100.", "HSE06 saddle search and search for lower states, in the DFT code (255 atoms): 34 s on one H100.", "PBEsol relaxation and search for lower states of the perfect supercell, in the DFT code (256 atoms): 63 s on 8 vCPUs (AMD EPYC).", "PBEsol relaxation and search for lower states, in the DFT code (255 atoms): 112 s on 8 vCPUs (AMD EPYC 9755).", "PBEsol saddle search and search for lower states, in the DFT code (255 atoms): 165 s on 8 vCPUs (Intel Xeon 6975P-C)."]}